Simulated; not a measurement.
{"formula": "BaMgAgGa2", "space_group": "Imm2", "property": "electric field gradients and quadrupole couplings", "method": {"name": "r²SCAN", "program": "dft", "known_error": "In our tests on 74 crystals, 83 quadrupole couplings of various elements lay typically 10% from the measured ones, and within 25% four times in five, though small ones can be far off."}, "notes": ["The gradients are for atoms at rest. Vzz is the tensor's principal value of largest size. A coupling is the size of eQVzz/h, for the isotope's tabulated quadrupole moment Q (Stone, IAEA, INDC(NDS)-0833, 2021). A site's number counts its element's sites in the structure's order."], "caution": "Some of these results are doubtful; see the notes after them.", "values": {"sites": {"Ba": {"Vzz_1e21_V_per_m2": 5.17, "asymmetry": 0.63, "isotope": "137Ba", "quadrupole_coupling_size_MHz": 29.5, "highest_NQR_line_MHz": 15.7}, "Mg": {"Vzz_1e21_V_per_m2": 0.63, "asymmetry": 0.51, "isotope": "25Mg", "quadrupole_coupling_size_MHz": 3.05, "highest_NQR_line_MHz": 0.873}, "Ag": {"Vzz_1e21_V_per_m2": 8.84, "asymmetry": 0.22}, "Ga1": {"Vzz_1e21_V_per_m2": 2.66, "asymmetry": 0.98, "isotope": "69Ga", "quadrupole_coupling_size_MHz": 11.0, "highest_NQR_line_MHz": 6.31}, "Ga2": {"Vzz_1e21_V_per_m2": 2.91, "asymmetry": 0.25, "Vzz_axis": "along b", "isotope": "69Ga", "quadrupole_coupling_size_MHz": 12.0, "highest_NQR_line_MHz": 6.07}}}, "structure": {"cell": {"a": 4.444, "b": 4.63, "c": 11.729}, "sites": [["Ba", "2a", 0, 0, 0], ["Mg", "2b", 0, 0.5, 0.2559], ["Ag", "2a", 0, 0, 0.617], ["Ga", "2a", 0, 0, 0.3818], ["Ga", "2b", 0, 0.5, 0.7532]], "relaxed_in": "r²SCAN", "starting_structure": "a calculated one from the Alexandria database"}, "ground_state": {"method": "r²SCAN", "program": "dft", "energy_above_hull_meV_per_atom": 66, "magnetic_order": "none"}, "notes_on_the_results": {"notes": ["By Löwdin's projections, Ga1's p orbital along the axis of Vzz holds 0.84 electrons, and the two across it 0.88 each on average; Ga2's p orbital along the axis of Vzz holds 0.89 electrons, and the two across it 0.81 each on average. These counts move charge from anions to cations, so they compare only between sites with like neighbours, and to about 0.03 electron. In our tests an imbalance of under 0.2 electron followed the gradient poorly.", "At Ba, Mg and Ag, a coarser mesh of k-points may change the gradient by up to a quarter, or by 0.04 × 10²¹ V/m² where it is small.", "Where the asymmetry is near 1, Vzz's sign and axis say little."]}, "run_times": {"this_property": ["r²SCAN single point with electric field gradients (5 atoms, 3,600 k-points): 28 s on 16 vCPUs (AMD EPYC).", "r²SCAN single point with electric field gradients (5 atoms, 1,600 k-points): 42 s on 4 vCPUs (AMD EPYC).", "r²SCAN single point (5 atoms, 864 k-points): 40 s on 4 vCPUs (AMD EPYC).", "Together these used 13 vCPU-minutes."]}}